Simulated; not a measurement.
{"formula": "Pb(AsF6)F", "space_group": "P-1", "property": "dielectric response", "method": {"name": "r²SCAN perturbation theory for the field, and r²SCAN+rVV10 finite displacements for the vibrations, at 0 K", "program": "dft", "known_error": "In our tests of r²SCAN on salts of Pb or Bi, without spin–orbit coupling, the static permittivity was typically 17% from the measured one and up to 68% (12 crystals), and no electronic permittivity under 10 was compared with a measurement."}, "notes": ["The indices and the reflectance, at normal incidence, hold well below the gap and above the vibrations, and the polarisability is by Clausius and Mossotti's relation. A single permittivity is a mean over directions, and the single index and the reflectance follow from the mean electronic permittivity. The principal indices are listed lowest first, and the birefringence is their spread.", "Tensors have x along a and y in the plane of a and b, and a Born tensor is that of the atom at its site's listed position, with a row for each direction of the field. An element's sites are numbered in the structure's order.", "The listed frequencies are harmonic, at Γ and transverse, with each degenerate set given once. Stability away from Γ wasn't calculated.", "The remaining notes are on the crystal's structure and ground state.", "Without spin–orbit coupling, the gap in r²SCAN+rVV10 of a halide of Tl or Pb is typically about 10% too narrow.", "With spin–orbit coupling a gap in r²SCAN+rVV10 is usually too narrow, so it needn't be nearer the real one than the gap without."], "structure": {"cell": {"a": 4.608, "b": 7.194, "c": 7.355, "alpha": 106.36, "beta": 101.82, "gamma": 90.48}, "sites": [["Pb", "2i", 0.1753, 0.3466, 0.2914], ["As", "2i", 0.3508, 0.1868, 0.7858], ["F", "2i", 0.0702, 0.063, 0.8395], ["F", "2i", 0.1261, 0.185, 0.563], ["F", "2i", 0.2106, 0.4062, 0.8941], ["F", "2i", 0.2807, 0.5753, 0.5892], ["F", "2i", 0.3684, 0.6877, 0.2668], ["F", "2i", 0.4266, 0.8002, 0.9886], ["F", "2i", 0.4831, 0.9678, 0.6798]], "relaxed_in": "r²SCAN+rVV10", "starting_structure": "a measured one from the Crystallography Open Database"}, "values": {"static_permittivity": 16.6, "electronic_permittivity": 2.61, "ionic_permittivity": 14.0, "refractive_index": 1.62, "principal_refractive_indices": [1.599, 1.613, 1.634], "birefringence": 0.035, "reflectance_below_the_gap": 0.055, "electronic_polarisability_Å3_per_formula_unit": 9.52, "static_permittivity_tensor": [[28.2, -1.6, 0.3], [-1.6, 11.3, -0.6], [0.3, -0.6, 10.5]], "electronic_permittivity_tensor": [[2.66, 0, -0.02], [0, 2.56, 0.01], [-0.02, 0.01, 2.61]], "born_charges_e": [{"site": "Pb", "mean": 3.16, "tensor": [[3.51, 0.06, -0.04], [0, 2.87, 0.13], [-0.13, 0.14, 3.1]]}, {"site": "As", "mean": 4.3, "tensor": [[4.13, -0.1, -0.23], [0.11, 4.35, -0.06], [0.06, -0.09, 4.42]]}, {"site": "F1", "mean": -0.98, "tensor": [[-1.06, -0.38, 0.11], [-0.39, -1.1, 0], [0.06, -0.03, -0.79]]}, {"site": "F2", "mean": -1.01, "tensor": [[-0.69, 0.05, -0.13], [0.05, -0.92, 0.49], [-0.16, 0.38, -1.43]]}, {"site": "F3", "mean": -0.99, "tensor": [[-0.87, 0.34, 0.15], [0.28, -1.15, -0.07], [0.11, -0.03, -0.96]]}, {"site": "F4", "mean": -1.46, "tensor": [[-2.15, 0.01, 0.04], [0.02, -0.75, -0.43], [0.02, -0.43, -1.49]]}, {"site": "F5", "mean": -1.0, "tensor": [[-1.09, -0.45, 0.12], [-0.53, -1.23, 0.13], [0.14, 0.2, -0.67]]}, {"site": "F6", "mean": -1.01, "tensor": [[-0.92, 0.08, -0.17], [0.03, -0.68, 0.07], [-0.23, 0.11, -1.44]]}, {"site": "F7", "mean": -1.0, "tensor": [[-0.86, 0.4, 0.15], [0.43, -1.39, -0.26], [0.14, -0.23, -0.74]]}], "infrared_active_frequencies_cm-1": [39, 56, 71, 96, 112, 122, 146, 197, 253, 255, 259, 318, 352, 357, 368, 377, 380, 386, 558, 572, 659, 667, 674, 688], "permittivity_that_each_adds": [6.39, 1.87, 2.13, 0.54, 0.08, 0.07, 1.64, 0.11, 0.01, 0.01, 0.02, 0.34, 0.02, 0.1, 0.14, 0.03, 0.06, 0.07, 0.0, 0.01, 0.1, 0.08, 0.11, 0.1], "other_optical_frequencies_cm-1": [45, 48, 72, 93, 101, 112, 118, 124, 128, 182, 247, 252, 262, 288, 313, 359, 369, 372, 379, 393, 401, 553, 561, 662, 674, 688, 696], "highest_polar_longitudinal_frequency_cm-1": 747}, "ground_state": {"method": "r²SCAN+rVV10", "program": "dft", "energy_above_hull_meV_per_atom": 0, "magnetic_order": "none"}, "notes_on_the_results": {"notes": ["Of the 14.0 that the ions add to the mean permittivity, 6.39 comes from the vibration at 39 cm⁻¹ (kinetic energy 47% Pb, 34% F and 19% As), 2.13 from that at 71 cm⁻¹ (50% F, 38% Pb and 12% As) and 1.87 from that at 56 cm⁻¹ (41% F, 41% Pb and 17% As). The polar vibrations' mean frequency, weighted by what each adds and taken over inverse squares, is 51 cm⁻¹.", "The lowest optical vibration's kinetic energy is 47% Pb, 34% F and 19% As, and the highest one's 72% F and 28% As.", "The structure's symmetry forbids piezoelectricity."]}, "run_times": {"this_property": ["r²SCAN+rVV10 finite-difference Γ-point phonons with their ground state (18 atoms, 45 k-points): 3.0 min on 16 vCPUs (AMD EPYC).", "r²SCAN DFPT permittivity and Born charges with their ground state (18 atoms, 45 k-points, further k-points of its own for the field's response): 16 s on 16 vCPUs (AMD EPYC).", "Together these used 51 vCPU-minutes."]}}